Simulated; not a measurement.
{"formula": "AgGaTeSe", "space_group": "I2_12_12_1", "property": "band gap", "method": {"name": "HSE06, without phonons or spin–orbit coupling, but for the values that name the coupling", "program": "dft", "known_error": "In our tests on 80 compounds of Cu or Ag, HSE06 missed the measured gap by 0.35 eV on average, and was usually too narrow."}, "notes": ["The change that spin–orbit coupling makes to the gap is from HSE06 made self-consistent with it."], "structure": {"cell": {"a": 6.056, "b": 6.284, "c": 11.436}, "sites": [["Ag", "4c", 0, 0.25, 0.1086], ["Ga", "4c", 0, 0.25, 0.6192], ["Te", "4a", 0.7381, 0, 0.25], ["Se", "4b", 0.25, 0.9623, 0]], "relaxed_in": "r²SCAN+rVV10", "starting_structure": "a calculated one from the Materials Project"}, "values": {"band_gap_eV": 1.33, "gap_type": "direct", "valence_top_at": "Γ", "conduction_bottom_at": "Γ", "least_direct_gap_eV": 1.33, "band_gap_with_spin_orbit_eV": 1.15, "least_direct_gap_with_spin_orbit_eV": 1.15}, "ground_state": {"method": "r²SCAN+rVV10", "program": "dft", "energy_above_hull_meV_per_atom": 15, "band_gap_eV": 0.81, "band_gap_with_spin_orbit_eV": 0.67, "magnetic_order": "none"}, "run_times": {"this_property": ["HSE06 single point with band energies, 2 runs (8 atoms): 16 s (16 k-points, bands at 1 k-point) and 43 s (75 k-points, bands at 3 k-points) on 16 vCPUs (AMD EPYC).", "HSE06+SOC single point with band energies (8 atoms, 16 k-points, bands at 1 k-point): 1.9 min on 16 vCPUs (AMD EPYC).", "Together these used 47 vCPU-minutes."]}}